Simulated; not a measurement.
{"formula": "K2CeU2S6", "space_group": "C2/m", "property": "electric field gradients and quadrupole couplings", "method": {"name": "r²SCAN+rVV10", "program": "dft", "known_error": "In our tests on 74 crystals, none a known magnet or with a U, 83 quadrupole couplings lay typically 10% from the measured ones, but small ones can be far off, and in four salts with nearly degenerate d orbitals Fe's Mössbauer splittings were mostly 1.6 to 3 times too large."}, "notes": ["The gradients are for atoms at rest. Vzz is the tensor's principal value of largest size. A coupling is the size of eQVzz/h, for the isotope's tabulated quadrupole moment Q (Stone, IAEA, INDC(NDS)-0833, 2021). A site's number counts its element's sites in the structure's order.", "Spin–orbit coupling is left out, which can move the gradients at and beside Ce and U. In our tests it moved some heavy elements' by next to nothing, and Bi's in Bi₂Se₃ by over half.", "The remaining notes are on the crystal's structure and ground state.", "r²SCAN leaves the 4f electron of trivalent Ce at the Fermi level, which can make an insulator a metal. A partly filled 4f shell has several states in r²SCAN, and a calculation can end in one that is up to 0.1 eV per atom above the lowest.", "A partly filled 5f shell has several states in r²SCAN, and a calculation can end in one that is up to 0.1 eV per atom above the lowest, with another gap and another ranking of the magnetic orders.", "The ground state's moments on uranium are the spins alone, without the orbital moments that spin–orbit coupling brings. The real moments on uranium, and their order, may be quite different, or they may vanish.", "r²SCAN puts the filled 5f levels of uranium too high and the empty ones too low, which can close a gap, and then makes its magnetic order unreliable.", "r²SCAN+rVV10 can give a metal moments that are too large, or that the real one lacks, and can choose the wrong order."], "caution": "Some of these results are doubtful; see the notes after them.", "values": {"sites": {"K": {"Vzz_1e21_V_per_m2": -1.3, "asymmetry": 0.12, "Vzz_axis": "at 44° to its shortest bond (to S)", "isotope": "39K", "quadrupole_coupling_size_MHz": 1.9, "highest_NQR_line_MHz": 0.951}, "Ce": {"Vzz_1e21_V_per_m2": null}, "U": {"Vzz_1e21_V_per_m2": null}, "S1": {"Vzz_1e21_V_per_m2": 0.82, "asymmetry": 0.45, "isotope": "33S", "quadrupole_coupling_size_MHz": 1.37, "highest_NQR_line_MHz": 0.709}, "S2": {"Vzz_1e21_V_per_m2": -0.77, "asymmetry": 0.68, "isotope": "33S", "quadrupole_coupling_size_MHz": 1.3, "highest_NQR_line_MHz": 0.698}}}, "structure": {"cell": {"a": 7.115, "b": 12.451, "c": 7.676, "beta": 107.66}, "sites": [["K", "4g", 0, 0.165, 0], ["Ce", "2c", 0, 0, 0.5], ["U", "4h", 0, 0.3346, 0.5], ["S", "4i", 0.2741, 0, 0.2969], ["S", "8j", 0.236, 0.173, 0.7]], "relaxed_in": "r²SCAN+rVV10", "starting_structure": "a calculated one from the Alexandria database"}, "ground_state": {"method": "r²SCAN+rVV10", "program": "dft", "energy_above_hull_meV_per_atom": 39, "magnetic_order": "ferromagnetic", "kind_of_order_is_decided_in_this_method": false}, "notes_on_the_results": {"notes": ["In 10²¹ V/m², Vzz comes out as +7.06 (asymmetry 0.36) at Ce and +14.2 (asymmetry 0.14) at U. That isn't given as a value, since the f shell may be partly filled, and this calculation can't be relied on for which of its orbitals are filled.", "At S1 and S2, a coarser mesh of k-points may change the gradient by up to a quarter, or by 0.04 × 10²¹ V/m² where it is small.", "The gradients are those of the magnetic state, whose order, uneven filling of the orbitals or slight distortion can give a site a gradient or an asymmetry that the structure's symmetry forbids. Where it makes a site's atoms differ, the largest is given. Vzz runs from −0.77 to +0.56 at S2. An NQR line leaves out the hyperfine field of that order, which would split it.", "The remaining notes are on the crystal's structure and ground state.", "The magnetic order is undecided, since no other order was obtained on this structure.", "A distortion to a lower symmetry strains the crystal by up to 0.4% and shifts atoms by up to 0.02 Å, which is averaged out in the structure that is given."]}, "run_times": {"this_property": ["r²SCAN+rVV10 single point with electric field gradients, with its SCF unconverged, 4 runs (22 atoms, spin-polarised): from 26 min (160 k-points) to 57 min (336 k-points) on 16 vCPUs (Intel Xeon), summing to 2.7 h.", "r²SCAN+rVV10 single point with electric field gradients, 2 runs (22 atoms, spin-polarised): 50 min (160 k-points) and 3.8 h (336 k-points) on 32 vCPUs.", "Together these used 191 vCPU-hours."]}}